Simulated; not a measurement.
{"formula": "Ba2BiFeO6", "space_group": "Fm-3m", "property": "dielectric response", "method": {"name": "r²SCAN+U (U = 2.5 eV on Fe) finite displacements for the vibrations and the Born charges, by forces and Berry phases, and HSE06 perturbation theory for the electronic permittivity, at 0 K, in its magnetic order and averaged over that order's domains", "program": "dft", "known_error": "In our tests of this method on magnetic insulators in which HSE06 gave a value, most of them with a U, the electronic permittivity was typically 5% from the measured one (12 crystals, whose mean errors reached 10%), and the static one typically 7% (15, many measured at room temperature, whose mean errors reached 21%)."}, "notes": ["Perturbation theory here doesn't take r²SCAN with spin, so the electronic permittivity is HSE06's, on the same structure.", "The indices and the reflectance, at normal incidence, hold well below the gap and above the vibrations, and the polarisability is by Clausius and Mossotti's relation.", "Tensors have x along a and y in the plane of a and b, and a Born tensor is that of the atom at its site's listed position, with a row for each direction of the field.", "The listed frequencies are harmonic, at Γ and transverse, with each degenerate set given once. Stability away from Γ wasn't calculated.", "The values leave out spin–orbit coupling.", "The remaining notes are on the crystal's structure and ground state.", "In our tests on oxides, the gap in r²SCAN with a U missed measured ones by 0.5 eV on average, and was about as often too wide as too narrow.", "r²SCAN+U can choose the wrong magnetic order, or give one to a crystal that really has none."], "caution": "Some of these results are doubtful; see the notes after them.", "structure": {"cell": {"a": 8.266}, "sites": [["Ba", "8c", 0.25, 0.25, 0.25], ["Bi", "4a", 0, 0, 0], ["Fe", "4b", 0.5, 0.5, 0.5], ["O", "24e", 0.2554, 0, 0]], "relaxed_in": "r²SCAN+U (U = 2.5 eV on Fe)", "starting_structure": "a calculated one from the Alexandria database"}, "values": {"static_permittivity": 27.3, "electronic_permittivity": 5.7, "ionic_permittivity": 21.6, "refractive_index": 2.39, "principal_refractive_indices": [2.387, 2.387, 2.387], "birefringence": 0.0, "reflectance_below_the_gap": 0.168, "electronic_polarisability_Å3_per_formula_unit": 20.6, "static_permittivity_tensor": [[27.3, 0, 0], [0, 27.3, 0], [0, 0, 27.3]], "electronic_permittivity_tensor": [[5.7, 0, 0], [0, 5.7, 0], [0, 0, 5.7]], "born_charges_e": [{"site": "Ba", "mean": 2.73}, {"site": "Bi", "mean": 5.3}, {"site": "Fe", "mean": 4.85}, {"site": "O", "mean": -2.6, "tensor": [[-3.99, 0, 0], [0, -1.91, 0], [0, 0, -1.91]]}], "infrared_active_frequencies_cm-1": [125, 220, 263, 504], "permittivity_that_each_adds": [4.76, 15.0, 0.1, 1.71], "other_optical_frequencies_cm-1": [83, 115, 223, 334, 411, 619], "highest_polar_longitudinal_frequency_cm-1": 620}, "ground_state": {"method": "r²SCAN+U", "program": "dft", "energy_above_hull_meV_per_atom": 0, "magnetic_order": "antiferromagnetic"}, "notes_on_the_results": {"notes": ["Of the 21.6 that the ions add to the mean permittivity, 15.0 comes from the vibration at 220 cm⁻¹ (kinetic energy 71% O, 17% Fe and 11% Bi) and 4.76 from that at 125 cm⁻¹ (57% Ba, 28% Bi and 12% O). The polar vibrations' mean frequency, weighted by what each adds and taken over inverse squares, is 186 cm⁻¹.", "The lowest optical vibration's kinetic energy is 100% O, and the highest one's 100% O.", "Where the gap without exact exchange is narrow or closed, as it is here, HSE06's electronic permittivity can be far off.", "Whether it has a gap depends on its magnetic state, since it is a metal in at least one other that was tried.", "The structure's symmetry forbids piezoelectricity.", "A comparison in PBEsol, with a U of 3.5 eV on Fe, on the crystal relaxed again, gave no result. In PBEsol+U the crystal has no gap, so it screens a steady field completely. That relaxation, and any run in PBEsol with phonons or Berry phases, count in this record's times, but not in its values.", "The remaining notes are on the crystal's structure and ground state.", "In its magnetic order, a distortion strains the crystal by up to 0.2%, which is averaged out in the structure that is given."]}, "run_times": {"this_property": ["r²SCAN+U finite-difference Γ-point phonons with their ground state (20 atoms, 150 k-points, spin-polarised): 4.2 min on 16 vCPUs (AMD EPYC).", "r²SCAN+U single point with Berry-phase polarisation, 13 runs (20 atoms, 245 k-points, spin-polarised): 12 to 59 s each on 16 vCPUs, summing to 6.9 min.", "HSE06 single point (20 atoms, 36 k-points, spin-polarised): 4.8 min on 16 vCPUs (AMD EPYC).", "HSE06 DFPT permittivity and Born charges with their ground state (20 atoms, 36 k-points, 384-point k-mesh for the field's response in a reduced basis, 2×2×2 k-mesh for the exact exchange in that response, spin-polarised): 40 min on 32 vCPUs (AMD EPYC).", "PBEsol+U single point, 4 runs (20 atoms, 36 k-points, spin-polarised): from 10 s (light settings) to 15 s on 4 vCPUs (AMD EPYC), summing to 46 s.", "PBEsol+U single point (20 atoms, 300 k-points, spin-polarised): 12 s on 16 vCPUs (AMD EPYC).", "PBEsol+U search for the lowest filling of the orbitals, 2 runs (20 atoms, 8 k-points, spin-polarised, light settings): 6 s each on 4 vCPUs (AMD EPYC).", "PBEsol+U relaxation (20 atoms, 150 k-points, spin-polarised, 5 steps): 22 s on 16 vCPUs (AMD EPYC).", "PBEsol+U single point with band energies, 4 runs (20 atoms, 300 k-points, spin-polarised): from 13 s (bands at 10 k-points) to 32 s (bands at 271 k-points) on 16 vCPUs (AMD EPYC), summing to 87 s.", "Together these used 26 vCPU-hours."]}}